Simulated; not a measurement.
{"formula": "Pd8Ge2As", "space_group": "Immm", "property": "plasma frequency and Fermi velocity", "method": {"name": "r²SCAN", "program": "The DFT code and BoltzTraP2 26.3.1", "known_error": "In our tests on 28 metals, its plasma frequencies missed the measured ones by 13% in the median and were mostly too high, most of all in the magnets Fe and FeSn, at 1.7 and 2.6 times the measured."}, "notes": ["BoltzTraP2 interpolated the bands from 524 irreducible k-points. The sums over the Fermi surface are at 300 K, without spin–orbit coupling. The plasma frequency is Drude's, unscreened. All electrons are taken to have one mean free path λ, which isn't calculated. Correlations that make electrons heavier are left out."], "values": {"plasma_frequency_eV": 3.55, "rms_fermi_velocity_1e5_m_per_s": 4.73, "resistivity_times_mean_free_path_1e-16_ohm_m2": 20.0, "lowest_plasma_frequency_eV": 3.25, "highest_plasma_frequency_eV": 4.02, "resistivity_times_mean_free_path_along_best_axis_1e-16_ohm_m2": 15.3, "resistivity_times_mean_free_path_along_worst_axis_1e-16_ohm_m2": 24.5}, "structure": {"cell": {"a": 4.025, "b": 7.219, "c": 11.53}, "sites": [["Pd", "4g", 0, 0.3165, 0], ["Pd", "4i", 0, 0, 0.1323], ["Pd", "8l", 0, 0.222, 0.3351], ["Ge", "4j", 0.5, 0, 0.3134], ["As", "2b", 0, 0.5, 0.5]], "relaxed_in": "r²SCAN", "starting_structure": "a calculated one from the Alexandria database"}, "ground_state": {"method": "r²SCAN", "program": "dft", "energy_above_hull_meV_per_atom": 69, "magnetic_order": "none"}, "notes_on_the_results": {"notes": ["The plasma frequency is 4.02 eV along b, 3.33 along c and 3.25 along a, with a root mean square of 3.55. On their own k-mesh, these sums have 0.33 states per eV and atom at the Fermi level.", "The resistivity times λ is 15.3 × 10⁻¹⁶ Ω m² along b, 22.8 along a and 24.5 along c, with a harmonic mean of 20.0.", "The remaining notes are on the crystal's structure and ground state.", "Another structure of this formula, one from Alexandria in space group C2/m, lies 63 meV per atom below the crystal."]}, "run_times": {"this_property": ["r²SCAN single point with band energies, 5 runs (11 atoms, 300 k-points): from 13 s (bands at 78 k-points) to 37 s (bands at 320 k-points) on 16 vCPUs (Intel Xeon), summing to 2.4 min.", "BoltzTraP2, band interpolation and Boltzmann transport, 3 runs (11 atoms): from 6 s (5 bands, 524 irreducible k-points) to 8 s (6 bands, 221 irreducible k-points) on 4 vCPUs (AMD EPYC), summing to 21 s.", "Together these used 40 vCPU-minutes."]}}